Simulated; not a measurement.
{"formula": "RbAuSe", "space_group": "Pmma", "property": "relaxed structure and formation energy", "method": {"name": "r²SCAN+rVV10", "program": "our DFT code"}, "notes": ["A learned potential took the relaxation's first steps, and DFT finished it. No distortion of lower symmetry was looked for, except any that an order of spins or orbitals brings, so the crystal may be unstable against one.", "The values with spin–orbit coupling rest on a further run, with no atom moved. All the others leave it out. In our tests on six compounds, our DFT code and VASP differed by 0.01 eV per atom on average in the coupling's effect on the formation energy.", "The hull is built from a list of measured and predicted phases of these elements, in the same method. Most of those were relaxed by a learned potential and then loosely by DFT, which in a few left the potential's cell as it was.", "In our tests the cohesive energies of 22 transition metals missed by 0.4 eV per atom on average, and a compound carries its elements' errors in proportion.", "The formation energy is relative to bcc Rb, fcc Au and trigonal Se.", "The gap in r²SCAN+rVV10 is typically 20 to 30% too narrow, by our tests.", "With spin–orbit coupling a gap in r²SCAN+rVV10 is usually too narrow, so it needn't be nearer the real one than the gap without."], "values": {"formation_energy_eV_per_atom": -0.811, "energy_above_hull_meV_per_atom": 5, "cohesive_energy_eV_per_atom": 3.26, "band_gap_eV": 1.43, "gap_is_direct": false, "least_direct_gap_eV": 1.59, "density_g_per_cm3": 6.44, "volume_Å3_per_atom": 31.09, "magnetic_order": "none", "formation_energy_with_spin_orbit_eV_per_atom": -0.799, "band_gap_with_spin_orbit_eV": 1.27, "least_direct_gap_with_spin_orbit_eV": 1.44, "dimensions_of_bonding": 3, "is_polar": false, "nearest_neighbours_Å": {"Au–Se": 2.46, "Rb–Au": 3.51}, "neighbours": {"Rb": "4 Au at 3.51 Å, 6 Se (2 at 3.59 and 4 at 3.73 Å) and 2 Rb at 3.84 Å", "Au": "2 Se at 2.46 Å (180° apart), 2 Au at 2.87 Å and 4 Rb at 3.51 Å", "Se": "2 Au at 2.46 Å (71° apart) and 6 Rb (2 at 3.59 and 4 at 3.73 Å)"}, "lowest_mixture_of_other_formulas": [{"formula": "Rb3AuSe2", "space_group": "R-3c", "share_of_atoms": 0.5, "formation_energy_eV_per_atom": -1.085, "structure_is_by_analogy": true}, {"formula": "RbAuSe2", "space_group": "P4/mbm", "share_of_atoms": 0.333, "formation_energy_eV_per_atom": -0.691, "structure_is_by_analogy": true}, {"formula": "Au", "share_of_atoms": 0.167}], "energy_above_that_mixture_meV_per_atom": -38}, "measured": ["Measured on RbAuSe (Cmcm): volume 31.76 Å³/atom (diffraction)."], "structure": {"cell": {"a": 5.745, "b": 4.733, "c": 6.86}, "sites": [["Rb", "2e", 0.25, 0, 0.3145], ["Au", "2b", 0, 0.5, 0], ["Se", "2f", 0.25, 0.5, 0.7087]], "relaxed_in": "r²SCAN+rVV10", "before_relaxation": {"source": "a calculated one from the Alexandria database", "space_group": "Pmma", "cell": {"a": 6.089, "b": 4.983, "c": 6.79}, "sites": [["Rb", "2e", 0.25, 0, 0.3077], ["Au", "2b", 0, 0.5, 0], ["Se", "2f", 0.25, 0.5, 0.7123]]}}, "notes_on_the_results": {"notes": ["The crystal lies 5 meV per atom above another structure of this formula, a measured one (COD 8103428) in space group Cmcm. That structure has a formation energy of −0.816 eV per atom and 31.2 Å³ per atom, and is listed with 6 atoms in its primitive cell. On its own mesh of k-points, that structure's gap is 2.2 eV in r²SCAN+rVV10.", "The relaxed crystal is itself among the listed phases, one built by analogy with a form of RbAuTe.", "No moments survive from a start with parallel spins.", "The band gap is indirect, from the zone-boundary point k = (0, 0.5, 0.5) to Γ. The least direct gap lies at Γ. Here k is in the reciprocal axes of the conventional cell."], "on_the_method": {"known_error": "On compounds with a large volume per atom in our tests, it missed measured formation enthalpies by 0.06 eV per atom and volumes by 1.7% on average. Its competing phases and elements may have used any of our builds. Put on one zero, their energies agreed within 0.13 meV per atom in nine of ten, but about one magnetic run in fifty ended in another state."}}, "run_times": {"relaxation_and_ground_state": ["The learned potential PET-MAD, first guess at the structure, which DFT may not use (6 atoms): 11 s on 4 vCPUs (Intel Xeon).", "Our DFT code, r²SCAN+rVV10 single point, 3 runs (6 atoms): from 6 s (36 k-points) to 17 s (48 k-points, spin-polarised) on 4 vCPUs (Intel Xeon), summing to 35 s.", "Our DFT code, r²SCAN+rVV10 relaxation (6 atoms, 48 k-points, 6 steps): 17 s on 4 vCPUs (Intel Xeon).", "Our DFT code, r²SCAN+rVV10 single point with band energies, 2 runs (6 atoms, 48 k-points): 11 s (bands at 40 k-points) and 19 s (bands at 91 k-points) on 4 vCPUs (Intel Xeon).", "Our DFT code, r²SCAN+rVV10+SOC single point with band energies, 2 runs (6 atoms, 36 k-points): 8 s (bands at 14 k-points) and 8 s (with a search for the band edges over many further k-points) on 16 vCPUs (Intel Xeon).", "Together these used 10 vCPU-minutes."]}}